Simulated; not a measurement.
{"formula": "ThRuH3", "space_group": "Cmcm", "property": "optical response and colour of a metal", "method": {"name": "r²SCAN", "program": "dft", "known_error": "In our tests on 21 metals, its reflectance near 633 nm missed the measured one by 4 percentage points in the median, but by 19 to 28 in copper, TiN and AuAl₂, and in an earlier test by 38 in VN."}, "notes": ["The spectrum is that of independent particles, without local fields or spin–orbit coupling. The free electrons' damping isn't calculated, but taken as 0.1 eV. The transitions between bands are smeared by 0.1 eV, and their lifetimes, which would smooth peaks and dips, are left out.", "A reflectance is a flat surface's at normal incidence, and the colour is that of its mirror reflection in daylight. They and ε are means over polarisations. The film is free-standing and has that mean ε, and the sunlight is AM1.5G. The sphere is far smaller than the wavelength, and a value for a range is a mean over photon energy. The dip is the lowest clear local minimum from 390 to 750 nm, and its place is only rough.", "The lowest plasmon is taken as the first energy at which ε₁ rises through zero with an ε₂ under 2, or under 5 if that zero is sharp. The strongest peak of energy loss can lie far higher. Over 8 eV ε₁ often grazes zero, so the plasmon can be many eV wide, and another zero could have counted. Its energy hasn't been tested against measurement."], "caution": "Some of these results are doubtful; see the notes after them.", "values": {"unscreened_plasma_energy_of_free_electrons_eV": 3.51, "least_unscreened_plasma_energy_over_polarisations_eV": 0.74, "polarisation_of_plasmon_and_onset": "along a", "lowest_plasmon_eV": 12.83, "interband_onset_eV": null, "reflectance_percent": {"450 nm": 42, "550 nm": 41, "633 nm": 38, "650 nm": 37}, "permittivity_at_633_nm": {"ε1": 13, "ε2": 9.7}, "dip_in_reflectance": {"wavelength_nm": 660, "reflectance_percent": 37}, "interband_ε2": {"0.5 eV": 0.98, "0.75 eV": 5.6, "1 eV": 6.4, "1.25 eV": 6.8, "1.5 eV": 7.7, "2 eV": 10, "3 eV": 15, "5 eV": 6.0}, "colour_CIELAB": {"L*": 70, "a*": 0, "b*": -2, "C*": 2}, "sunlight_absorbed_by_an_opaque_piece_percent": 54, "daylight_through_a_10_nm_film_percent": 33, "width_of_hyperbolic_range_eV": 1.17, "absorption_of_a_small_sphere_in_water_um2_per_um3": {"400 to 700 nm": 11, "700 to 1350 nm": 5.6}, "mean_interband_ε2_from_800_to_2500_nm": 5.8}, "structure": {"cell": {"a": 3.971, "b": 11.641, "c": 4.814}, "sites": [["Th", "4c", 0, 0.1254, 0.25], ["Ru", "4c", 0, 0.4153, 0.25], ["H", "4c", 0, 0.9144, 0.25], ["H", "8f", 0, 0.3116, 0.5017]], "relaxed_in": "r²SCAN", "starting_structure": "a calculated one from the Alexandria database"}, "ground_state": {"method": "r²SCAN", "program": "dft", "energy_above_hull_meV_per_atom": 0, "magnetic_order": "none"}, "notes_on_the_results": {"notes": ["The free electrons' plasma energy is 3.51 eV (5.9 along a, 1.1 along b and 0.7 along c). The plasmon is given for light polarised along a, where the crystal conducts best. That polarisation's ε₁ first rises through zero at 1.75 eV, but with an ε₂ of 6.0 that is too damped to count as a plasmon. The lowest zero that is sharp, or has little loss, is the plasmon at 12.83 eV.", "Up to 8 eV, the mean ε₂ of the transitions between bands has a local peak of 15 at 3.0 eV. For light polarised along a, the ε₂ of the transitions between bands is already over 1 at 0.3 eV, the lowest energy that is looked at, so no onset is given. A clear window, in which it stays under 1 just above the plasmon, is looked for only where the plasmon lies under 5 eV.", "At 633 nm, by axis, ε is 3.9 + 7.2i along a, 16 + 7.9i along b and 18 + 14i along c. Depending on the polarisation, it reflects 30% along a, 39% along b and 45% along c, a contrast of 15 points.", "Between 0.5 and 5 eV, a small sphere of it in water absorbs with its most prominent peak at 1.64 eV, where its cross-section for each volume is 11 μm² per μm³ and ε is −2.3 + 6.1i for the polarisation that absorbs most. By 5 eV that cross-section has risen further, to 69. The sphere's plasmon needs ε₁ near −3.5 and a small ε₂.", "From 0.3 eV, the lowest energy that is looked at, to 1.47 eV the crystal is hyperbolic: ε₁ is negative for one polarisation and positive for another, and in both larger in size than ε₂. The loss matters least at 0.48 eV, where ε is −124 + 32i along a, 11 + 1.7i along b and 16 + 0.50i along c. Its upper end is set by the negative ε₁, and just beyond it ε is −6.6 + 6.8i along a.", "Its free electrons move almost only along one direction. Such a metal often opens a gap by a Peierls distortion, which needs a larger cell or less symmetry than the relaxation allows."]}, "run_times": {"this_property": ["r²SCAN single point with independent-particle optics (10 atoms, 540 k-points, 270-point k-mesh for the optics, 103 bands, k·p interpolation between the k-points): 29 s on 4 vCPUs (AMD EPYC)."]}}